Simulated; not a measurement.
{"formula": "Ba4YbRu3O12", "space_group": "Cm", "property": "Bader charges", "method": {"name": "r²SCAN, with Bader's analysis of the density", "program": "our DFT code", "known_error": "In our tests on over 100 crystals, our DFT code's and VASP's mean charges of an element differed by 0.01 e in the median, and by about 0.3 e at most, in perchlorates, where our DFT code's match a calculation with all the electrons."}, "notes": ["Sites are numbered by element in the order of the structure's list, and are given only where an element's atoms differ by 0.05 e or more.", "A Bader charge is not an oxidation state: in a salt it's usually smaller, and in an alloy it also counts how the atoms share the space.", "Our own script averages the atoms' charges, and gives any maximum of the density on a bond between two like atoms of a non-metal or metalloid to those atoms.", "The values leave out spin–orbit coupling.", "The remaining notes are on the crystal's structure and ground state.", "The crystal's structure is within 0.1 Å of space group C2/m.", "r²SCAN binds trivalent Yb too weakly, by about 0.6 eV for each Yb atom beyond its usual error, and divalent YbCl₂ by 0.4, in our tests against measurement. It also puts Yb's filled 4f levels too high, which narrows the gap of a compound of divalent Yb or closes it.", "Beside the open 4f shell of trivalent Ce, Eu or Yb, the gap in r²SCAN usually opens at the 4f levels, and was 4 to 8 times too narrow in our tests on five oxides.", "The magnetic orders were compared without spin–orbit coupling, which is strong on Ru, and can change which is lowest.", "r²SCAN can choose the wrong magnetic order, or give one to a crystal that really has none."], "caution": "The crystal's structure or ground state is in some doubt; see the notes after the results.", "values": {"mean_charges_e": {"Ba": 1.62, "Yb": 2.09, "Ru": 1.84, "O": -1.18}, "charges_of_unlike_sites_e": {"Ru1": 1.92, "Ru2": 1.66, "Ru3": 1.95, "O1": -1.2, "O2": -1.21, "O3": -1.13, "O4": -1.14, "O5": -1.14, "O6": -1.22, "O7": -1.21, "O8": -1.14}, "mean_basin_volumes_Å3": {"Ba": 22.7, "Yb": 11.6, "Ru": 10.0, "O": 12.9}}, "structure": {"cell": {"a": 10.154, "b": 5.889, "c": 10.242, "beta": 109.96}, "sites": [["Ba", "2a", 0, 0, 0], ["Ba", "2a", 0.1534, 0, 0.4643], ["Ba", "2a", 0.4137, 0, 0.2434], ["Ba", "2a", 0.567, 0, 0.7117], ["Yb", "2a", 0.2835, 0, 0.8555], ["Ru", "2a", 0.6986, 0, 0.0936], ["Ru", "2a", 0.7832, 0, 0.3539], ["Ru", "2a", 0.8682, 0, 0.6173], ["O", "2a", 0.0603, 0, 0.7343], ["O", "2a", 0.5062, 0, 0.9759], ["O", "2a", 0.6691, 0, 0.4764], ["O", "2a", 0.9002, 0, 0.2337], ["O", "4b", 0.1606, 0.2664, 0.2227], ["O", "4b", 0.2483, 0.262, 0.9901], ["O", "4b", 0.3186, 0.2631, 0.721], ["O", "4b", 0.4033, 0.2661, 0.4875]], "relaxed_in": "r²SCAN", "starting_structure": "a guess, made by putting other elements into another crystal's structure, and relaxing or resizing it with learned potentials"}, "ground_state": {"method": "r²SCAN", "program": "our DFT code", "energy_above_hull_meV_per_atom": 0, "magnetic_order": "antiferromagnetic"}, "notes_on_the_results": {"notes": ["The remaining notes are on the crystal's structure and ground state.", "The crystal's relaxation began in space group R-3m with 20 atoms in the primitive cell, and didn't keep that symmetry.", "The ground state's band edges weren't searched for again with spin–orbit coupling, so its gap with that may be too wide."]}, "run_times": {"this_property": ["Our DFT code, r²SCAN single point with Bader charges, with its SCF unconverged (40 atoms, 196 k-points, spin-polarised): 78 min on 16 vCPUs (Intel Xeon).", "Our DFT code, r²SCAN single point with Bader charges (40 atoms, 196 k-points, spin-polarised): 38 min on 32 vCPUs (Intel Xeon).", "Together these used 41 vCPU-hours."]}}